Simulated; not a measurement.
{"formula": "Mg6PtGa2", "space_group": "P-62m", "property": "Bader charges", "method": {"name": "r²SCAN, with Bader's analysis of the density", "program": "our DFT code", "known_error": "In our tests on over 100 crystals, our DFT code's and VASP's mean charges of an element differed by 0.01 e in the median, and by about 0.3 e at most, in perchlorates, where our DFT code's match a calculation with all the electrons."}, "notes": ["A Bader charge is not an oxidation state: in a salt it's usually smaller, and in an alloy it also counts how the atoms share the space.", "Our own script averages the atoms' charges, and gives any maximum of the density on a bond between two like atoms of a non-metal or metalloid to those atoms.", "Electrons between the atoms, as in an electride, count as an atom's unless the density has a maximum there.", "The values leave out spin–orbit coupling."], "structure": {"cell": {"a": 7.747, "c": 3.303}, "sites": [["Mg", "3f", 0.3755, 0, 0], ["Mg", "3g", 0.7319, 0, 0.5], ["Pt", "1a", 0, 0, 0], ["Ga", "2d", "1/3", "2/3", 0.5]], "relaxed_in": "r²SCAN", "starting_structure": "a calculated one from the Alexandria database"}, "values": {"mean_charges_e": {"Mg": 1.48, "Pt": -3.83, "Ga": -2.53}, "mean_basin_volumes_Å3": {"Mg": 7.2, "Pt": 45.9, "Ga": 41.3}}, "ground_state": {"method": "r²SCAN", "program": "our DFT code", "energy_above_hull_meV_per_atom": 19, "magnetic_order": "none"}, "run_times": {"this_property": ["Our DFT code, r²SCAN single point with Bader charges (9 atoms, 735 k-points): 26 s on 4 vCPUs (AMD EPYC)."]}}